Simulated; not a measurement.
{"property": "energy of a planar fault", "host": "GaAs", "host_structure": "wurtzite", "fault": "I1 stacking fault on (0 0 0 1)", "series": ["The I1 stacking fault on (0 0 0 1) in wurtzite crystals", "Planar faults in wurtzite GaAs"], "definition": "The energy is the excess over the perfect crystal, for each unit of the fault's area. A negative energy means that the faulted crystal lies below the perfect one.", "method": "r²SCAN, with plane waves and PAW, in a periodic cell of 30 atoms with no vacuum, and one fault in its 49 Å. The stacking defines the structure, so none was searched for. The atoms and the cell relaxed along the normal, keeping the threefold symmetry. The plane waves faded out smoothly about a cutoff of 390 eV, with Gaussian smearing of 0.01 eV, and energies are taken to zero width. It was relaxed on 7×7×1 (generalised) k-points, and its energy is on 12×12×1. The DFT code's search for lower electronic states ran on each final structure, and included magnetic ones. HSE06, PBEsol and LDA repeated it as single points on r²SCAN's structures, at 300, 300 and 300 eV. The structures were scaled by 0.998 for PBEsol and 0.989 for LDA, which brings the pure host to that functional's own volume. HSE06 took the coarser mesh, and its energies add r²SCAN's change from that to the finer one. TASK gave band edges alone. There is no spin–orbit coupling, and no vibration or temperature. Neighbours are listed out to 2.99 Å, or to 1.22 times the nearest one's distance if that is more.", "known_errors": "Against measured intrinsic, I2 and single Shockley faults in 20 semiconductors, the median error was 10% (6 mJ/m²) in r²SCAN, 11% in HSE06, 18% in PBEsol and 29% in LDA. r²SCAN missed by a factor of 1.7 to 4.6 in ZnO, where it was low, and in GaN, InN, BeO, ZnS and ZnSe, where it was high. Other stackings' energies weren't checked. Cells half as long again moved 14 faults' energies by 1.2 mJ/m² (0.5%) on average, and at most by 9 (2.5%).", "fault_energy_mJ_per_m2": {"r2SCAN": -28.6, "HSE06": -24.8, "PBEsol": -27.2, "LDA": -29.4}, "agreement": "The methods agree on the sign. They span 4.6, or 17% of their mean size.", "band_edges": {"about": "These are one-electron levels of the repeated cell, with no exciton. Each shift is from the perfect crystal's edge, aligned by the atoms' potentials midway between faults, and a narrowing over the gap means that the bands overlap. r²SCAN looked for the edges at the crystal's valleys and along lines of the plane's zone, and the other functionals took its best k-points, which are in the cell's first two reciprocal vectors. A share is a level's within 6 Å of a fault's middle, where 27% of the atoms lie. A level that the fault binds weakly or repels depends on the faults' spacing, and on the field that their steps of potential leave between them. A shift away from the gap comes from the repetition, and a lone fault has none. Against 12 measured falls of an exciton's energy at stacking faults, HSE06's narrowing had a median error of 23% (0.03 eV). It was within 15% for six of seven faults in 4H-SiC and 78% too large for the (4,1) fault, and 31 to 52% too small in GaN, ZnO and GaAs. Other boundaries' levels weren't checked. Cells half as long again moved five narrowings by 0.02 eV (14%) on average, and more than doubled 3C-SiC's, which is polar.", "HSE06": {"perfect_gap_eV": 1.354, "narrowing_eV": -0.001, "last_filled_level": {"shift_eV": -0.006, "share_near_a_fault": 0.19, "k_in_the_plane": [0.0, 0.0]}, "first_empty_level": {"shift_eV": -0.005, "share_near_a_fault": 0.28, "k_in_the_plane": [0.0, 0.0]}}, "r2SCAN": {"perfect_gap_eV": 0.964, "narrowing_eV": 0.0, "last_filled_level": {"shift_eV": -0.005, "share_near_a_fault": 0.19, "k_in_the_plane": [0.0, 0.0]}, "first_empty_level": {"shift_eV": -0.005, "share_near_a_fault": 0.28, "k_in_the_plane": [0.0, 0.0]}}, "TASK": {"perfect_gap_eV": 1.676, "narrowing_eV": -0.003, "last_filled_level": {"shift_eV": -0.005, "share_near_a_fault": 0.2, "k_in_the_plane": [0.0, 0.0]}, "first_empty_level": {"shift_eV": -0.002, "share_near_a_fault": 0.27, "k_in_the_plane": [0.0, 0.0]}}, "agreement_on_the_narrowing": "Every method is within 0.01 of zero."}, "rise_in_an_electron's_potential_energy_across_the_fault_towards_the_cation_face_eV": {"r2SCAN": 0.0, "HSE06": -0.002, "PBEsol": 0.002, "LDA": 0.003}, "at_the_fault_r2SCAN": {"energy_for_each_cell_of_the_plane_meV": -24.7, "area_of_that_cell_ang2": 13.82, "on_the_coarser_mesh_mJ_per_m2": -28.4, "expansion_along_the_normal_ang": -0.019, "before_relaxing_mJ_per_m2": -27.6, "layers_by_cubic_or_hexagonal_stacking": "hhhhhhhchhhhhhh", "nearest_inequivalent_atoms": [{"element": "As", "height_ang": -5.35, "stacking": "hexagonal", "neighbours_ang": "3 Ga at 2.451, 1 Ga at 2.463", "bader_charge_e": -0.78}, {"element": "Ga", "height_ang": -4.52, "stacking": "hexagonal", "neighbours_ang": "3 As at 2.451, 1 As at 2.465", "bader_charge_e": 0.78}, {"element": "As", "height_ang": -2.05, "stacking": "hexagonal", "neighbours_ang": "3 Ga at 2.449, 1 Ga at 2.465", "bader_charge_e": -0.77}, {"element": "Ga", "height_ang": -1.23, "stacking": "cubic", "neighbours_ang": "4 As at 2.450", "bader_charge_e": 0.78}, {"element": "As", "height_ang": 1.22, "stacking": "cubic", "neighbours_ang": "4 Ga at 2.450", "bader_charge_e": -0.77}, {"element": "Ga", "height_ang": 2.05, "stacking": "hexagonal", "neighbours_ang": "3 As at 2.450, 1 As at 2.465", "bader_charge_e": 0.77}, {"element": "As", "height_ang": 4.52, "stacking": "hexagonal", "neighbours_ang": "3 Ga at 2.451, 1 Ga at 2.465", "bader_charge_e": -0.78}, {"element": "Ga", "height_ang": 5.35, "stacking": "hexagonal", "neighbours_ang": "3 As at 2.451, 1 As at 2.463", "bader_charge_e": 0.78}]}, "perfect_crystal_r2SCAN": {"space_group": "P6_3mc (186)", "unstrained_cell_to_which_the_indices_refer": {"a_ang": 3.994, "b_ang": 3.994, "c_ang": 6.589, "alpha": 90.0, "beta": 90.0, "gamma": 120.0}, "bulk_modulus_at_fixed_shape_and_sites_GPa": 72, "unstrained_gap_eV": 0.96, "atoms": [{"element": "As", "neighbours_ang": "3 Ga at 2.451, 1 Ga at 2.463", "bader_charge_e": -0.78}, {"element": "Ga", "neighbours_ang": "3 As at 2.451, 1 As at 2.463", "bader_charge_e": 0.78}]}, "structure_r2SCAN": {"space_group": "R3m (160)", "cell_ang": [[3.994, 0.0, 0.0], [1.997, 3.459, 0.0], [-1.997, 1.153, 49.398]], "atoms_ang": ["Ga 0.000 0.000 0.009", "As 1.997 3.459 2.473", "Ga 1.997 1.153 3.304", "As 1.997 1.153 5.767", "Ga 1.997 3.459 6.598", "As 1.997 3.459 9.062", "Ga 1.997 1.153 9.893", "As 1.997 1.153 12.356", "Ga 1.997 3.459 13.187", "As 1.997 3.459 15.650", "Ga 1.997 1.153 16.482", "As 1.997 1.153 18.945", "Ga 1.997 3.459 19.776", "As 1.997 3.459 22.241", "Ga 1.997 1.153 23.066", "As 1.997 1.153 25.517", "Ga 0.000 2.306 26.345", "As 0.000 2.306 28.810", "Ga 1.997 1.153 29.641", "As 1.997 1.153 32.104", "Ga 0.000 2.306 32.935", "As 0.000 2.306 35.399", "Ga 1.997 1.153 36.230", "As 1.997 1.153 38.693", "Ga 0.000 2.306 39.524", "As 0.000 2.306 41.988", "Ga 1.997 1.153 42.819", "As 1.997 1.153 45.282", "Ga 0.000 2.306 46.113", "As 0.000 2.306 48.577"]}, "run_times": ["r²SCAN relaxation of the perfect crystal, in the DFT code (4 atoms): 16 s on 8 vCPUs (AMD EPYC).", "r²SCAN relaxation of a fault, with single points of it and of the perfect crystal, in the DFT code (30 atoms): 188 s on 16 vCPUs (AMD EPYC).", "HSE06 single points on r²SCAN's structures, in the DFT code (32 atoms): 378 s on 16 vCPUs (AMD EPYC).", "PBEsol search for the perfect crystal's volume, in the DFT code (4 atoms): 12 s on 8 vCPUs (Intel Xeon).", "PBEsol single points on r²SCAN's structures, in the DFT code (30 atoms): 143 s on 16 vCPUs (AMD EPYC).", "LDA search for the perfect crystal's volume, in the DFT code (4 atoms): 10 s on 8 vCPUs (Intel Xeon).", "LDA single points on r²SCAN's structures, in the DFT code (30 atoms): 239 s on 16 vCPUs (AMD EPYC 9755).", "TASK single points on r²SCAN's structures, in the DFT code (30 atoms): 313 s on 16 vCPUs (Intel Xeon)."]}